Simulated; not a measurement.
{"formula": "CsMn4O8", "space_group": "C2/m", "property": "relaxed structure and formation energy", "method": {"name": "r²SCAN+U (U = 1.7 eV on Mn)", "program": "dft", "known_error": "On oxides and halides with a U in our tests, it missed measured formation enthalpies by 0.03 eV per atom and volumes by 1% on average. Its competing phases and elements may have used any of our builds. Put on one zero, their energies agreed within 0.13 meV per atom in nine of ten, but about one magnetic run in fifty ended in another state."}, "notes": ["A learned potential took the relaxation's first steps, and DFT finished it. No distortion of lower symmetry was looked for, except any that an order of spins or orbitals brings, so the crystal may be unstable against one.", "The hull is built from a list of measured and predicted phases of these elements, in the same method. Most of those were relaxed by a learned potential and then loosely by DFT, which in a few left the potential's cell as it was.", "The energies of the metals with a U, and of O₂, F₂ and Cl₂, each have a shift that is fitted to measured formation enthalpies.", "A label such as Mn1 counts that element's sites, in the structure's order.", "The formation energy is relative to bcc Cs, Mn's fitted energy and O₂'s fitted energy.", "In our tests on oxides, the gap in r²SCAN with a U missed measured ones by 0.5 eV on average, and was about as often too wide as too narrow.", "r²SCAN+U can choose the wrong magnetic order, or give one to a crystal that really has none."], "caution": "Some of these results are doubtful; see the notes after them.", "values": {"formation_energy_eV_per_atom": -1.936, "energy_above_hull_meV_per_atom": 15, "band_gap_eV": 0.59, "gap_is_direct": false, "least_direct_gap_eV": 1.11, "density_g_per_cm3": 3.79, "volume_Å3_per_atom": 16.21, "magnetic_order": "ferrimagnetic", "kind_of_order_is_decided_in_this_method": false, "net_moment_μB_per_formula_unit": 5.0, "dimensions_of_bonding": 3, "is_polar": false, "nearest_neighbours_Å": {"Mn–O": 1.88, "Cs–O": 3.08}, "neighbours": {"Cs": "6 O (2 at 3.08 and 4 at 3.12 Å)", "Mn1 and Mn3": "6 O at 1.88 to 1.94 Å [MnO₆ octahedron, angles 82 to 98°]", "Mn2": "6 O (4 at 1.94 and 2 at 2.12 Å) [MnO₆ octahedron, angles 81 to 99°]", "O1": "3 Mn (2 at 1.93 and 1 at 1.94 Å)", "O2": "3 Mn (2 at 1.88 and 1 at 2.12 Å, the nearest two 99° apart) and 1 Cs at 3.08 Å", "O3": "3 Mn (1 at 1.91, 1 at 1.92 and 1 at 1.94 Å) and 1 Cs at 3.12 Å"}, "shortest_distances_of_other_pairs_Å": {"Mn–Mn": 2.86, "Cs–Mn": 3.97}, "lowest_mixture_of_other_formulas": [{"formula": "CsMn3O6", "space_group": "C2", "share_of_atoms": 0.513, "formation_energy_eV_per_atom": -1.971, "structure_is_by_analogy": true}, {"formula": "CsMn6O12", "space_group": "C2/m", "share_of_atoms": 0.487, "formation_energy_eV_per_atom": -1.931, "structure_is_by_analogy": true}], "energy_above_that_mixture_meV_per_atom": 15}, "structure": {"cell": {"a": 10.14, "b": 5.711, "c": 7.946, "beta": 113.66}, "sites": [["Cs", "2a", 0, 0, 0], ["Mn", "2c", 0, 0, 0.5], ["Mn", "2d", 0, 0.5, 0.5], ["Mn", "4f", 0.25, 0.25, 0.5], ["O", "4i", 0.2074, 0, 0.6344], ["O", "4i", 0.2725, 0, 0.36], ["O", "8j", 0.0441, 0.2463, 0.3692]], "relaxed_in": "r²SCAN+U (U = 1.7 eV on Mn)", "before_relaxation": {"source": "a calculated one, made by putting other elements into a structure from the Materials Project or the Crystallography Open Database and relaxing it with the learned potential PET-OMat", "space_group": "C2/m", "cell": {"a": 10.366, "b": 5.816, "c": 8.049, "beta": 113.95}, "sites": [["Cs", "2a", 0, 0, 0], ["Mn", "2c", 0, 0, 0.5], ["Mn", "2d", 0, 0.5, 0.5], ["Mn", "4f", 0.25, 0.25, 0.5], ["O", "4i", 0.2078, 0, 0.6353], ["O", "4i", 0.2701, 0, 0.3586], ["O", "8j", 0.0449, 0.2472, 0.3703]]}}, "notes_on_the_results": {"notes": ["Through its 6 O, each Mn shares edges with 6 Mn. That count leaves out Cs.", "Another structure of this formula, one built by analogy in space group I4/m, lies 34 meV per atom above the crystal.", "Not all of this formula's structures in our list were calculated, and another may lie nearer to the crystal in energy than the one that is 34 meV per atom higher.", "The relaxed crystal is itself among the listed phases, one from Alexandria.", "The magnetic order is undecided, since the lowest states are too close to rank with confidence.", "Occupations of the d shells' natural orbitals, out of 1 for each spin, with U = 1.7 eV on Mn: Mn1, majority 1.00, 0.99 × 2, 0.50, 0.49 and minority 0.33, 0.32, 0.17, 0.11 × 2; Mn2, majority 1.00, 0.99 × 2, 0.97, 0.45 and minority 0.26, 0.18, 0.08, 0.07, 0.06; Mn3, majority 0.99 × 3, 0.51, 0.48 and minority 0.33, 0.32, 0.14, 0.11, 0.10.", "The electrons with a U may settle in several states, and this is the lowest that a search found in this cell.", "The band gap runs from the top of the valence bands at a point near k = (0, 0.48, 0.49) in the minority spin to the bottom of the conduction bands at the zone-boundary point k = (1, 0, 0) in the other. The least direct gap within one spin lies at a point near k = (0.02, 0.37, 0.49). Here k is in the reciprocal axes of the conventional cell."]}, "run_times": {"relaxation_and_ground_state": ["r²SCAN+U single point, 31 runs (spin-polarised): from 5 s (13 atoms, 30 k-points, light settings) to 2.2 min (26 atoms, 120 k-points) on 4 vCPUs, summing to 12 min.", "r²SCAN+U single point (13 atoms, 240 k-points, spin-polarised): 3 s on one H100 GPU.", "r²SCAN+U search for the lowest filling of the orbitals, 2 runs (13 atoms, spin-polarised, light settings): 6 s (15 k-points) and 13 s (12 k-points) on 4 vCPUs.", "r²SCAN+U relaxation, 4 runs (spin-polarised): from 18 s (13 atoms, 100 k-points, 7 steps) to 27 s (26 atoms, 50 k-points, 5 steps) on 16 vCPUs (AMD EPYC), summing to 91 s.", "r²SCAN+U relaxation, 2 runs (13 atoms, spin-polarised, 2 steps): 3 s (200 k-points) and 4 s (240 k-points) on one H100 GPU.", "r²SCAN+U relaxation (13 atoms, 240 k-points, spin-polarised, 2 steps): 44 s on 4 vCPUs (Intel Xeon Platinum 8488C).", "r²SCAN+U single point with band energies (13 atoms, 240 k-points, bands at 173 k-points, spin-polarised): 4 s on one H100 GPU.", "r²SCAN+U single point with band energies, 2 runs (13 atoms, 240 k-points, spin-polarised): 31 s (bands at 30 k-points) and 48 s (bands at 42 k-points) on 4 vCPUs (Intel Xeon 6975P-C).", "Together these used 81 vCPU-minutes and 14 s of an H100."]}}